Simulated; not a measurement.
{"formula": "RbTiO(PO4)", "space_group": "Pna2_1", "property": "relaxed structure and ground state", "method": {"name": "PBE0", "program": "dft", "in_general": "The crystal is relaxed with density functional theory in a plane-wave PAW code, using PBE0, a hybrid functional with a quarter of exact exchange, with spin. DFT starts from a learned potential's guess (PET-MAD or PET-OMat) where that lies near the starting structure, and from the starting structure too where the guess goes far. A few collinear magnetic orders are tried wherever a moment survives, and the relaxation keeps the starting symmetry unless such an order lowers it. All this is at 0 K, for perfectly ordered crystals, without zero-point energy, spin–orbit coupling, a Hubbard U or long-range dispersion forces. Here r²SCAN relaxes each crystal first and searches its magnetic orders. PBE0 then relaxes it again on a coarser k-mesh, and its energy is corrected to the usual mesh by the change that r²SCAN shows between the two. In HSE06, where we tested it, that leaves an error of about 2 meV per atom in an insulator, and up to 20 in a metal. Where both functionals give a crystal no moments and a gap of over 0.15 eV, and r²SCAN shows that the coarser mesh displaces its structure, that is corrected in the same way."}, "values": {"volume_Å3_per_atom": 13.95, "density_g_per_cm3": 3.63, "band_gap_eV": 5.69, "least_direct_gap_eV": 5.69, "magnetic_order": "none"}, "structure": {"cell": {"a": 12.985, "b": 6.52, "c": 10.547}, "sites": [["Rb", "4a", 0.106, 0.1922, 0], ["Rb", "4a", 0.1168, 0.7831, 0.2502], ["Ti", "4a", 0.1293, 0.4989, 0.5709], ["Ti", "4a", 0.2473, 0.7642, 0.8198], ["P", "4a", 0.0001, 0.3362, 0.3142], ["P", "4a", 0.18, 0.0026, 0.562], ["O", "4a", 0.0147, 0.4808, 0.4261], ["O", "4a", 0.0151, 0.5371, 0.6917], ["O", "4a", 0.0955, 0.8009, 0.8358], ["O", "4a", 0.0973, 0.2047, 0.2929], ["O", "4a", 0.1141, 0.1924, 0.5906], ["O", "4a", 0.1145, 0.8131, 0.5323], ["O", "4a", 0.2212, 0.4573, 0.4317], ["O", "4a", 0.2228, 0.5504, 0.6842], ["O", "4a", 0.2491, 0.4586, 0.1757], ["O", "4a", 0.2498, 0.5439, 0.9461]], "relaxed_in": "PBE0", "starting_structure": "a measured one from the Crystallography Open Database", "before_relaxation": {"space_group": "Pna2_1", "cell": {"a": 12.963, "b": 6.503, "c": 10.561}, "sites": [["Rb", "4a", 0.1055, 0.1921, 0], ["Rb", "4a", 0.115, 0.7835, 0.2488], ["Ti", "4a", 0.1271, 0.4997, 0.5745], ["Ti", "4a", 0.2483, 0.768, 0.8231], ["P", "4a", 0.0003, 0.3331, 0.3169], ["P", "4a", 0.1799, 0.0019, 0.5623], ["O", "4a", 0.0145, 0.4791, 0.4286], ["O", "4a", 0.0136, 0.5389, 0.6943], ["O", "4a", 0.0945, 0.8062, 0.8376], ["O", "4a", 0.0981, 0.2018, 0.2952], ["O", "4a", 0.1129, 0.1904, 0.5901], ["O", "4a", 0.1138, 0.8115, 0.5322], ["O", "4a", 0.222, 0.4607, 0.4315], ["O", "4a", 0.2226, 0.5451, 0.6845], ["O", "4a", 0.2479, 0.4579, 0.1743], ["O", "4a", 0.249, 0.5437, 0.9474]]}}, "measured": ["Measured at 293 K: a = 12.963 Å, b = 6.503 Å and c = 10.561 Å (Norberg et al., Acta Crystallographica B, 2003; COD 2103975). The relaxed volume is 0.3% larger. In the measured cell, the relaxed fractional coordinates put every atom within 0.04 Å of its measured place."], "notes_on_the_results": {"notes": ["Relaxed RbTiO(PO₄): space group Pna2_1, 64 atoms in the primitive cell, 13.95 Å³ per atom, 3.63 g/cm³", "Neighbours: Rb1 and Rb2 have 9 O at 2.76 to 3.44 Å [1 more O at 3.73 to 3.81 Å]. Ti1 and Ti2 have 6 O at 1.74 to 2.14 Å [TiO₆ octahedron, uneven bonds, angles 81 to 101°]. P1 and P2 have 4 O at 1.52 to 1.55 Å. O1, O4, O6, O9 and O10 have 1 P at 1.52 to 1.55 Å, 1 Ti at 1.96 to 2.14 Å (P–O–Ti 132 to 135°) and 2 Rb at 2.76 to 3.19 Å. O2 has 1 P at 1.55 Å, 1 Ti at 1.97 Å (P–O–Ti 135°) and 2 Rb at 2.77 and 3.11 Å. O3 and O5 have 1 P at 1.53 to 1.55 Å, 1 Ti at 1.99 to 2.02 Å (P–O–Ti 135 to 136°) and 1 Rb at 3.09 to 3.44 Å. O7 has 2 Ti at 1.77 and 1.91 Å (139° apart) and 2 Rb at 2.81 and 3.16 Å. O8 has 2 Ti at 1.74 and 2.02 Å (137° apart) and 2 Rb at 2.80 and 3.09 Å. The shortest Rb–P distance is 3.35 Å, Ti–Ti 3.45 Å, Rb–Ti 3.67 Å and Rb–Rb 3.75 Å.", "Formation energy: −2.748 eV per atom, from bcc Rb (space group Im-3m), ω-Ti (space group P6/mmm; PBE0 puts this form 12 meV per atom lower than hcp Ti), black P (space group Cmce; measured enthalpies start from red P or else from white P, which lies higher) and O₂ molecules.", "Magnetism: no moments.", "r²SCAN had relaxed the crystal to 13.96 Å³ per atom.", "Band gap (PBE0): 5.69 eV, direct, at the zone-boundary point k = (0, 0.5, 0.5). On this structure r²SCAN's gap is 3.64 eV, and direct. Here k is in the reciprocal axes of the conventional cell."]}, "run_times": {"this_calculation": ["The learned potential PET-MAD, first guess at the structure, which DFT may not use (64 atoms): 24 s on 4 vCPUs (Intel Xeon).", "r²SCAN single point, 3 runs (64 atoms): from 27 s (12 k-points, spin-polarised) to 52 s (54 k-points) on 16 vCPUs, summing to 2.1 min.", "r²SCAN single point (64 atoms, 4 k-points): 22 s on 4 vCPUs (AMD EPYC).", "r²SCAN relaxation (64 atoms, 12 k-points, 6 steps): 30 s on 16 vCPUs (AMD EPYC).", "PBE0 relaxation (64 atoms, 4 k-points, 6 steps): 1.7 min on 16 vCPUs (AMD EPYC).", "r²SCAN single point with band energies, 3 runs (64 atoms, 12 k-points): from 50 s (bands at 17 k-points) to 63 s (bands at 39 k-points) on 16 vCPUs (Intel Xeon), summing to 2.8 min.", "PBE0 single point with band energies (64 atoms, 8 k-points, bands at 2 k-points): 88 s on 32 vCPUs (AMD EPYC).", "Together these used 2.7 vCPU-hours."]}}